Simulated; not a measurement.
{"formula": "Be2SiO4", "space_group": "R-3", "property": "the electronic and static permittivities, Born charges and optical vibrations at Γ", "method": {"name": "the dielectric response, starting from the crystal as relaxed in RPBE", "program": "our DFT code", "run_in": "RPBE", "as_run": ["Our DFT code calculated the response to a field and the vibrations at Γ by perturbation theory in RPBE, for the relaxed crystal."], "by_quantity": ["birefringence: RPBE, of the electrons alone, at long wavelengths; in size", "refractive index: RPBE, of the electrons alone, at long wavelengths"], "in_general": "Perturbation theory gives the electronic permittivity and, except in most magnets, the Born charges. Where it can't take the ground state's functional, another stands in. Harmonic vibrations give the ions' part. Against measurements, r²SCAN's electronic permittivity was typically 5% off (HSE06's 2%), at worst 31% high or 66% low, and the top frequency 3%. Across 120 crystals, r²SCAN's static permittivity was typically 4% off below 20, and 21% above. Our DFT code gives the electrons' response and force constants. A repeat uses VASP. Our own scripts take slopes where runs give only forces or Berry phases, impose symmetry and sum rules, find the modes, and apply Gonze and Lee's formulas."}, "notes": ["Our DFT code calculated the response to a field and the vibrations at Γ by perturbation theory in RPBE, for the relaxed crystal."], "structure": {"cell": {"a": 12.676, "c": 8.385}, "sites": [["Be", "18f", 0.0153, 0.2097, 0.4156], ["Be", "18f", 0.0163, 0.211, 0.0844], ["Si", "18f", 0.0152, 0.2109, 0.75], ["O", "18f", -0.0003, 0.6667, 0.5835], ["O", "18f", 0.0858, 0.208, 0.5852], ["O", "18f", 0.0875, 0.2092, 0.2496], ["O", "18f", 0.0864, 0.209, 0.915]], "relaxed_in": "RPBE", "starting_structure": "a measured one from the Crystallography Open Database"}, "values": {"electronic_permittivity": 2.86, "static_permittivity": 6.4, "refractive_index": 1.691, "birefringence": 0.017, "lowest_optical_vibration_at_Γ_in_cm⁻¹": 156, "highest_vibration_at_Γ_without_the_longitudinal_shift_in_cm⁻¹": 974, "highest_vibration_at_Γ_with_the_longitudinal_shift_in_cm⁻¹": 1057}, "notes_on_the_results": {"notes": ["Electronic permittivity ε∞, with the ions held: 2.84 in the plane of a and b and 2.90 along c, with a mean of 2.86. Well below the gap and above the vibrations, the mean gives a refractive index of 1.691, and the birefringence is 0.017, with the higher index for a field along c.", "Born charges in e, as means over directions, with their range over an element's sites: Be +1.95, Si +3.18, O −1.77 to −1.76.", "Static permittivity, with the ions free and the cell held: 6.35 in the plane of a and b and 6.47 along c, with a mean of 6.39. Of the 3.53 that the ions add to the mean, 0.85 comes from the vibration at 633 cm⁻¹ (kinetic energy 51% O and 47% Be), 0.56 from that at 665 cm⁻¹ (64% Be and 36% O) and 0.32 from that at 842 cm⁻¹ (68% O and 27% Si). The lowest vibration that adds 0.1 or more is at 335 cm⁻¹ (94% O), and adds 0.13. The polar vibrations' mean frequency, weighted by what each adds and taken over inverse squares, is 592 cm⁻¹.", "Optical vibrations at Γ, without the longitudinal shift, run from 156 to 974 cm⁻¹, and number 123. The lowest one's kinetic energy is 72% O and 19% Si, and the highest one's 58% O, 30% Si and 12% Be. With the field that a long polar wave brings, the highest frequency in any direction is 1057 cm⁻¹, and that vibration's kinetic energy is 51% O, 25% Si and 24% Be."]}, "run_times": {"this_calculation": ["Our DFT code, RPBE DFPT Γ-point phonons, permittivity and Born charges with their ground state (42 atoms, 3×3×3 k-mesh, further k-points of its own for the field's response): 38 s on 16 vCPUs (AMD EPYC)."]}}